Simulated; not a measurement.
{"series": "exchange with a surface group, as the crystal changes (reaction: AlCl₃(g) + NH₂* → NH(AlCl₂)* + HCl(g); face: (10-10); cover of the other sites: none; other atom's group: H)", "what_changes": "the crystal", "about": "These values are gathered from the members' own records, and the series may have further members that aren't given here. A pair of members is compared in the methods that have both. The methods disagree on it if two put it in opposite orders, each by more than any stated margin, and it's otherwise too close to tell if one is within that margin. Signs are counted likewise. A percentage is null where the mean size is within the margin. Agreement between methods doesn't show that they're right.", "quantities": [{"quantity": "the adsorption energy, in eV", "methods_and_checks": ["Plane-wave PAW DFT on slabs in the DFT code, with no zero-point terms. A learned potential proposed the structures, r²SCAN+rVV10 converged them, and any other method is a single point on those. This sort of step hasn't been checked against measurements. Where 17 of our saddles' energies from the gas were set against experiments, mostly for small molecules on silicon and metals, r²SCAN+rVV10 was off by 0.38 eV on average (70% of their mean size), and too low in 16. On the same structures the error was 0.30 eV (55%) in rev-vdW-DF2, 0.28 eV (51%) in RPBE. RPBE has no dispersion term, so can put a state that dispersion binds, as it does a large adsorbed molecule, far too high. The methods' agreement is therefore also counted without it."], "members": [{"member": "GaN, at a surface Ga atom", "note": "Its own record lists a doubt. In its adsorbed state a bond of the surface's own has already changed.", "r²SCAN+rVV10": -3.05, "HSE06-D3(BJ)": -3.29, "rev-vdW-DF2": -2.7, "RPBE": -1.87, "ωB97M-V": -3.1}, {"member": "InN, at a surface In atom", "note": "Its own record lists a doubt. Its barrier is out of a deeper well, in which a bond has already changed.", "r²SCAN+rVV10": -3.8, "HSE06-D3(BJ)": -4.07, "rev-vdW-DF2": -3.34, "RPBE": -2.31}], "agreement": {"margin": 0.03, "all methods but RPBE": {"on_each_member's_sign": {"agree": 2, "disagree": 0}, "on_each_pair's_order": {"agree": 1, "disagree": 0}}, "all methods": {"on_each_member's_sign": {"agree": 2, "disagree": 0}, "on_each_pair's_order": {"agree": 1, "disagree": 0}}, "HSE06-D3(BJ) against r²SCAN+rVV10": {"on_each_member's_sign": {"agree": 2, "disagree": 0}, "on_each_pair's_order": {"agree": 1, "disagree": 0}, "mean_difference": -0.255, "mean_absolute_difference_as_percent_of_the_mean_size": 7.4, "mean_absolute_difference_in_changes_between_members_as_percent_of_their_mean_size": 4.0}, "rev-vdW-DF2 against r²SCAN+rVV10": {"on_each_member's_sign": {"agree": 2, "disagree": 0}, "on_each_pair's_order": {"agree": 1, "disagree": 0}, "mean_difference": 0.405, "mean_absolute_difference_as_percent_of_the_mean_size": 11.8, "mean_absolute_difference_in_changes_between_members_as_percent_of_their_mean_size": 14.7}, "RPBE against r²SCAN+rVV10": {"on_each_member's_sign": {"agree": 2, "disagree": 0}, "on_each_pair's_order": {"agree": 1, "disagree": 0}, "mean_difference": 1.33, "mean_absolute_difference_as_percent_of_the_mean_size": 39.0, "mean_absolute_difference_in_changes_between_members_as_percent_of_their_mean_size": 41.3}}}, {"quantity": "the reaction energy, in eV", "methods_and_checks": ["Plane-wave PAW DFT on slabs in the DFT code, with no zero-point terms. A learned potential proposed the structures, r²SCAN+rVV10 converged them, and any other method is a single point on those. This sort of step hasn't been checked against measurements. Where 17 of our saddles' energies from the gas were set against experiments, mostly for small molecules on silicon and metals, r²SCAN+rVV10 was off by 0.38 eV on average (70% of their mean size), and too low in 16. On the same structures the error was 0.30 eV (55%) in rev-vdW-DF2, 0.28 eV (51%) in RPBE. RPBE has no dispersion term, so can put a state that dispersion binds, as it does a large adsorbed molecule, far too high. The methods' agreement is therefore also counted without it."], "members": [{"member": "GaN, at a surface Ga atom", "note": "Its own record lists a doubt.", "r²SCAN+rVV10": -1.27, "HSE06-D3(BJ)": -1.54, "rev-vdW-DF2": -1.11, "RPBE": -0.48, "ωB97M-V": -1.39}, {"member": "InN, at a surface In atom", "note": "Its own record lists a doubt. Its barrier is out of a deeper well, in which a bond has already changed.", "r²SCAN+rVV10": -1.55, "HSE06-D3(BJ)": -1.86, "rev-vdW-DF2": -1.3, "RPBE": -0.65}], "agreement": {"margin": 0.03, "all methods but RPBE": {"on_each_member's_sign": {"agree": 2, "disagree": 0}, "on_each_pair's_order": {"agree": 1, "disagree": 0}}, "all methods": {"on_each_member's_sign": {"agree": 2, "disagree": 0}, "on_each_pair's_order": {"agree": 1, "disagree": 0}}, "HSE06-D3(BJ) against r²SCAN+rVV10": {"on_each_member's_sign": {"agree": 2, "disagree": 0}, "on_each_pair's_order": {"agree": 1, "disagree": 0}, "mean_difference": -0.29, "mean_absolute_difference_as_percent_of_the_mean_size": 20.6, "mean_absolute_difference_in_changes_between_members_as_percent_of_their_mean_size": 14.3}, "rev-vdW-DF2 against r²SCAN+rVV10": {"on_each_member's_sign": {"agree": 2, "disagree": 0}, "on_each_pair's_order": {"agree": 1, "disagree": 0}, "mean_difference": 0.205, "mean_absolute_difference_as_percent_of_the_mean_size": 14.5, "mean_absolute_difference_in_changes_between_members_as_percent_of_their_mean_size": 32.1}, "RPBE against r²SCAN+rVV10": {"on_each_member's_sign": {"agree": 2, "disagree": 0}, "on_each_pair's_order": {"agree": 1, "disagree": 0}, "mean_difference": 0.845, "mean_absolute_difference_as_percent_of_the_mean_size": 59.9, "mean_absolute_difference_in_changes_between_members_as_percent_of_their_mean_size": 39.3}}}]}